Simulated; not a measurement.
{"formula": "CsSbF6", "space_group": "R-3", "property": "point defect", "of": {"defect": "F vacancy"}, "method": {"name": "r²SCAN supercell at one k-point, searched from several starting structures in PBEsol, corrected for its size, and set against HSE06's band edges", "program": "VASP 6.6.1, with our DFT code for the band edges and the permittivity, and pydefect 0.10.1 for the correction", "known_error": "Seven anion vacancies' levels were 0.6 eV from measured ones on average; formation energies were 0.5 eV off for Schottky and Frenkel pairs, nearly all in halides, and a like calculation of neutral oxygen vacancies was 0.8 eV off."}, "notes": ["Charges from +1 to −1 were calculated, in a supercell of 48 atoms whose images lie 9.5 Å apart. There, at one mean-value k-point, away from Γ, VASP relaxed five defect structures with PBEsol, and then, with r²SCAN, the best at each charge that the defect held. A relaxation stops, often at its first step in the second functional, once it is predicted to gain under 4 meV more in the first or 8 meV in the second, and that gain is counted. One that runs out of steps may have up to 50 meV left. The size correction (after Kumagai and Oba) uses a static permittivity of 4.6 to 4.8 by axis.", "The remaining notes are on the crystal's structure and ground state.", "The gap of a halide in r²SCAN is typically 25 to 35% too narrow, by our tests."], "caution": "Some of these results are doubtful; see the notes after them.", "values": {"host_band_gap_eV": 7.85, "stable_charges": [1, 0, -1], "transition_levels": [{"charges": "+1/0", "above_valence_band_eV": 4.36, "below_conduction_band_eV": 3.5}, {"charges": "0/-1", "above_valence_band_eV": 5.83, "below_conduction_band_eV": 2.02}], "formation_energy_with_fermi_level_at_valence_band_top_eV": {"+1": -3.0, "0": 1.36, "-1": 7.18}, "formation_energy_with_fermi_level_in_mid_gap_eV": 0.93, "growth_for_these_energies": {"favours_the_defect": "most", "chemical_potentials_from_elements_at_0_K_eV": {"F": -2.97}, "in_equilibrium_with": ["solid CsSbF₄ from the Materials Project"]}, "opposite_growth": {"chemical_potentials_from_elements_at_0_K_eV": {"F": -1.09}, "in_equilibrium_with": ["F₂ gas at 1000 K and 1 bar"], "adds_to_formation_energy_eV": 1.88}, "unpaired_electrons": {"+1": 0, "0": 1, "-1": 0}, "capture_of_a_carrier": {"charge_before": 0, "captures": "hole", "zero_phonon_line_eV": 4.36, "relaxation_energy_eV": 2.02, "mean_phonon_energy_meV": 42, "huang_rhys_factor": null, "classical_barrier_to_nonradiative_capture_eV": 0.68, "emission_peak_if_radiative_eV": 2.34, "emission_width_at_300_K_eV": 0.84}}, "structure": {"cell": {"a": 7.867, "c": 8.088}, "sites": [["Cs", "3a", 0, 0, 0], ["Sb", "3b", 0, 0, 0.5], ["F", "18f", 0.051, 0.2156, 0.6376]], "relaxed_in": "r²SCAN", "starting_structure": "a measured one from the Crystallography Open Database"}, "ground_state": {"method": "r²SCAN", "program": "our DFT code", "energy_above_hull_meV_per_atom": 0, "magnetic_order": "none"}, "notes_on_the_results": {"notes": ["Aligned by the mean electrostatic potential, HSE06's valence-band top lies 1.15 eV below r²SCAN's, and its conduction-band bottom 0.44 eV above r²SCAN's, whose gap is 6.27 eV with the supercell's settings. These values leave out spin–orbit coupling, which hardly changes the ground state's gap. Unless it is said below, a deep level stays put while those edges move, so its depth changes by that edge's shift.", "At a charge of +1, its nearest Sb (at first 1.90 Å away) moves about 0.3 Å outwards. At a charge of 0, with one unpaired electron and 39% of the atoms' spin on one Sb, its nearest Sb (at first 1.90 Å away) moves about 0.1 Å inwards. At a charge of −1, its nearest Sb (at first 1.90 Å away) moves about 0.35 Å inwards.", "At a charge of 0 the defect can capture a hole from the valence-band top, which frees 4.36 eV. The atoms then move, by 9.5 amu^½ Å in mass-weighted distance, and give 2.02 eV to phonons, so the emission peaks at 2.34 eV. Of that relaxation, 0.51 eV is the correction for the cell's size, mostly for the ions' polarisation beyond it. The motion and its forces are only those within the cell. By the forces that set off that motion, the phonons' mean energy is 42 meV, and so the Huang–Rhys factor is 48. That makes the band 0.69 eV wide at half its height in the cold, and 0.84 eV at 300 K. The two states' parabolas cross 0.68 eV up, which is the classical barrier to capture without light. Any error in HSE06's gap passes into these energies. Stiff modes rule the phonons' mean energy, and far softer ones the atoms' motion, so that Huang–Rhys factor can't be trusted. The hole is taken from its band's edge, though by this method it first traps itself in this crystal, by 1.59 eV, which would lower the zero-phonon line by as much. In our tests in GaN, this method's emission peaks were 0.15 to 0.9 eV too low.", "F₂ is taken as no richer than at 1000 K and 1 bar, and all else is at 0 K. With the Fermi level less than 3.00 eV above the valence-band top, or less than 0.67 eV below the conduction-band bottom, its energy is below zero, so it would form until it had pushed the Fermi level back.", "HSE06 often makes so wide a gap too narrow, by a few tenths of an eV or, in the widest, by over 2 eV, so levels may lie further from one edge or both than is given, and one just inside the true gap may be missed. The edges' error also passes into the formation energies of charged states, and of those with a shallow or localised carrier."]}, "run_times": {"this_property": ["Our DFT code, r²SCAN single point (8 atoms, 81 k-points): 8 s on 4 vCPUs (Intel Xeon).", "Our DFT code, HSE06 single point with band energies (8 atoms, 54 k-points, bands at 1 k-point): 19 s on 16 vCPUs (AMD EPYC).", "Our DFT code, r²SCAN single point with band energies (8 atoms, 128 k-points, bands at 4 k-points): 13 s on 4 vCPUs (Intel Xeon).", "Our DFT code, r²SCAN DFPT Γ-point phonons, permittivity and Born charges with their ground state (8 atoms, 81 k-points, further k-points of its own for the field's response): 20 s on 16 vCPUs (AMD EPYC).", "pydefect, finite-size charge corrections, 6 runs: 2 to 3 s each on 4 vCPUs (AMD EPYC), summing to 13 s.", "Its runs, timed or not, include those on the perfect crystal, and any on an element, but not those behind its hull of competing phases."]}}